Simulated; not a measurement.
{"formula": "Ba2Ni2Ir", "space_group": "R-3m", "property": "relaxed structure and formation energy", "method": {"name": "r²SCAN+rVV10", "program": "dft", "known_error": "On layered crystals in our tests, it missed measured formation enthalpies by 0.08 eV per atom and volumes by 1.9% on average. Its competing phases and elements may have used one too. Put on one zero, their energies agreed within 0.13 meV per atom in nine of ten, but about one magnetic run in fifty ended in another state."}, "notes": ["A learned potential took the relaxation's first steps, and DFT finished it. No distortion of lower symmetry was looked for, except any that an order of spins or orbitals brings, so the crystal may be unstable against one.", "The values with spin–orbit coupling rest on a further run, with no atom moved. All the others leave it out.", "The hull is built from a list of measured and predicted phases of these elements, in the same method. Most of those were relaxed by a learned potential and then loosely by DFT, which in a few left the potential's cell as it was.", "In our tests the cohesive energies of 22 transition metals missed by 0.4 eV per atom on average, and a compound carries its elements' errors in proportion.", "The states at the Fermi level are averaged over about 0.1 eV.", "The formation energy is relative to bcc Ba, ferromagnetic fcc Ni and fcc Ir.", "Our list of phases has no other structure of this formula, so none was compared."], "caution": "Some of these results are doubtful; see the notes after them.", "structure": {"cell": {"a": 4.237, "c": 27.831}, "sites": [["Ba", "6c", 0, 0, 0.422], ["Ni", "6c", 0, 0, 0.3224], ["Ir", "3a", 0, 0, 0]], "relaxed_in": "r²SCAN+rVV10", "before_relaxation": {"source": "a calculated one from the Alexandria database", "space_group": "R-3m", "cell": {"a": 4.294, "c": 28.345}, "sites": [["Ba", "6c", 0, 0, 0.4217], ["Ni", "6c", 0, 0, 0.3213], ["Ir", "3a", 0, 0, 0]]}}, "values": {"formation_energy_eV_per_atom": -0.135, "energy_above_hull_meV_per_atom": 4, "cohesive_energy_eV_per_atom": 4.51, "band_gap_eV": 0.0, "states_at_fermi_level_per_eV_per_atom": 0.53, "unenhanced_sommerfeld_coefficient_mJ_per_K2_per_mol_of_atoms": 1.24, "density_g_per_cm3": 6.73, "volume_Å3_per_atom": 28.85, "magnetic_order": "none", "formation_energy_with_spin_orbit_eV_per_atom": -0.135, "band_gap_with_spin_orbit_eV": 0.0, "states_at_fermi_level_with_spin_orbit_per_eV_per_atom": 0.57, "dimensions_of_bonding": 2, "is_polar": false, "nearest_neighbours_Å": {"Ni–Ir": 2.47, "Ba–Ni": 2.77}, "neighbours": {"Ba": "4 Ni (1 at 2.77 and 3 at 3.27 Å)", "Ni": "3 Ir at 2.47 Å, 3 Ni at 2.52 Å and 4 Ba (1 at 2.77 and 3 at 3.27 Å)", "Ir": "6 Ni at 2.47 Å"}, "shortest_distances_of_other_pairs_Å": {"Ba–Ir": 3.48}, "lowest_mixture_of_other_formulas": [{"formula": "Ni", "share_of_atoms": 0.4}, {"formula": "Ba8Ir7", "space_group": "P-6m2", "share_of_atoms": 0.353, "formation_energy_eV_per_atom": -0.282, "structure_is_from": "our own calculations"}, {"formula": "Ba6Ir", "space_group": "Pnma", "share_of_atoms": 0.247, "formation_energy_eV_per_atom": -0.159, "structure_is_from": "Alexandria"}], "energy_above_that_mixture_meV_per_atom": 4}, "notes_on_the_results": {"notes": ["The strongest bonds, judged by their lengths, form layers, and the shortest contact between those is Ba–Ba at 4.34 Å.", "The relaxed crystal is itself among the listed phases, one from Alexandria.", "No lower state came from starting with parallel spins.", "The Ba–Ba contact of 4.34 Å isn't counted as a bond, but is at most 5% longer than the bonds in Ba metal, so the crystal's bonding may well be three-dimensional after all."]}, "run_times": {"relaxation_and_ground_state": ["The learned potential PET-OMat, first guess at the structure, which DFT may not use (5 atoms): 10 s on 4 vCPUs (Intel Xeon).", "r²SCAN+rVV10 single point, 5 runs (5 atoms): from 10 s (81 k-points, spin-polarised) to 29 s (392 k-points, spin-polarised, light settings) on 4 vCPUs (AMD EPYC), summing to 80 s.", "r²SCAN+rVV10 relaxation (5 atoms, 338 k-points, 6 steps): 10 s on 16 vCPUs (AMD EPYC).", "r²SCAN+rVV10 single point with band energies (5 atoms, 392 k-points, bands at 180 k-points): 10 s on 16 vCPUs (AMD EPYC).", "r²SCAN+rVV10 single point with density of states (5 atoms, 196 k-points, 1,568-point k-mesh for the density of states): 24 s on 4 vCPUs (AMD EPYC).", "r²SCAN+rVV10+SOC single point with density of states (5 atoms, 196 k-points, 1,568-point k-mesh for the density of states): 23 s on 16 vCPUs (AMD EPYC).", "Together these used 19 vCPU-minutes."]}}